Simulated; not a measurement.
{"formula": "K3YOs2O9", "space_group": "P-3m1", "property": "magnetic ground state among collinear orders", "method": {"name": "r²SCAN", "program": "dft", "known_error": "On oxides and halides that come out as metals without a U in our tests, it told rightly whether a magnet has a net moment or is an antiferromagnet in 25 of 44, and gave moments to 32 of 38 that have no magnetic order. Its competing phases and elements may have used any of our builds. Put on one zero, their energies agreed within 0.13 meV per atom in nine of ten, but about one magnetic run in fifty ended in another state."}, "notes": ["The moments are spins alone, and a site's is that within a sphere whose radius is about 0.4 of its atom's shortest bond.", "The values with spin–orbit coupling rest on a further run, with no atom moved and the spins started along c. All the others leave it out.", "Without a U, r²SCAN can turn an insulating oxide or halide with moments into a metal.", "r²SCAN can give a metal moments that are too large, or that the real one lacks, and can choose the wrong order."], "caution": "Some of these results are doubtful; see the notes after them.", "values": {"magnetic_order": "antiferromagnetic", "kind_of_order_is_decided_in_this_method": false, "net_moment_μB_per_formula_unit": 0.0, "site_moments_μB": {"Os": [0.26, -0.26]}, "with_spin_orbit": {"sizes_of_spin_moments_μB": {"Os": 0.27}}, "without_it_on_the_same_k_points": {"sizes_of_spin_moments_μB": {"Os": 0.3}}, "list_of_orders": [{"order": "the ground state's order (spins opposed in all of the Os–Os pairs at 3.91 Å and none at 5.88 Å)", "energy_meV_per_magnetic_atom": -7.4}, {"order": "spins opposed in 2/3 of the Os–Os pairs at 3.91 Å and 2/3 at 5.88 Å", "energy_meV_per_magnetic_atom": -2.6}, {"order": "parallel spins (0.1 μB on Os)", "energy_meV_per_magnetic_atom": -1.6}, {"order": "no moments", "energy_meV_per_magnetic_atom": 0}]}, "structure": {"cell": {"a": 5.669, "c": 7.033}, "sites": [["K", "1a", 0, 0, 0], ["K", "2d", "1/3", "2/3", 0.3356], ["Y", "1b", 0, 0, 0.5], ["Os", "2d", "1/3", "2/3", 0.8467], ["O", "3e", 0.5, 0, 0], ["O", "6i", 0.1789, 0.8211, 0.6918]], "relaxed_in": "r²SCAN", "starting_structure": "a calculated one from the Alexandria database"}, "ground_state": {"method": "r²SCAN", "program": "dft", "energy_above_hull_meV_per_atom": 0}, "notes_on_the_results": {"notes": ["By their coarse meshes of k-points, the list's energies can be several meV off.", "The magnetic order is undecided, since the lowest states are too close to rank with confidence. The values are for one of them. Spins are opposed in all of the Os–Os pairs at 3.92 Å and in none at 5.67 Å. The spins form (001) layers 2.2 to 4.9 Å apart, two up and two down. The pairs that O bridges at over 140° are Os–O–Os at 3.92 Å (180°), all opposed.", "This is the lowest state found from nine collinear starts. The list's distances and energies, per Os, are from rougher runs with fewer k-points, on the structure relaxed from parallel spins. With the two compared states relaxed and with the full k-points, this state lies 2.0 meV per Os below the state without moments."]}}